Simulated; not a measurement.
{"formula": "Y2Cu2O5", "space_group": "Pnma", "property": "refractive index and optical absorption", "method": {"name": "r²SCAN by independent particles, moved to HSE06's gap, without excitons, local fields, phonons or spin–orbit coupling", "program": "dft", "known_error": "We have no test on magnets, and in our tests on 54 other crystals with direct gaps over 1.2 eV, it missed the refractive index measured below the gap by 3% on average."}, "notes": ["The onsets share the error of HSE06's gap. In our tests on nine magnetic oxides of copper, HSE06's gap was always wider than the measured one, by 1.4 eV on average.", "The remaining notes are on the crystal's structure and ground state.", "A real form can lie above another if it is made at high pressure or temperature. DFT can also misrank two forms, as r²SCAN puts rutile above anatase, and hcp Co above bcc.", "r²SCAN can choose the wrong magnetic order, or give one to a crystal that really has none."], "caution": "Some of these results are doubtful; see the notes after them.", "values": {"refractive_index_at_long_wavelengths": 2.14, "electronic_permittivity": 4.59, "refractive_index_at_589_nm": 2.39, "refractive_index_at_589_nm_by_polarisation": {"along a": 2.49, "along b": 2.17, "along c": 2.5}, "birefringence_at_long_wavelengths": 0.14, "birefringence_at_589_nm": 0.333, "abbe_number": null, "onset_of_direct_absorption_at_1_per_μm_eV": 2.49, "onset_above_band_gap_eV": 0.11, "onset_of_direct_absorption_at_10_per_μm_eV": 2.53, "direct_absorption_at_589_nm_per_μm": 0, "efficiency_of_an_ideal_solar_cell_0.5_μm_thick_by_direct_absorption_percent": 12.1}, "structure": {"cell": {"a": 6.199, "b": 11.182, "c": 7.133}, "sites": [["Y", "8d", 0.2483, 0.0223, 0.1201], ["Cu", "4c", 0.4095, 0.25, 0.8811], ["Cu", "4c", 0.4301, 0.25, 0.352], ["O", "4c", 0.2509, 0.25, 0.1175], ["O", "8d", 0.0684, 0.5874, 0.3568], ["O", "8d", 0.0982, 0.588, 0.8882]], "relaxed_in": "r²SCAN", "starting_structure": "a measured one from the Crystallography Open Database"}, "ground_state": {"method": "r²SCAN", "program": "dft", "energy_above_hull_meV_per_atom": 47, "magnetic_order": "antiferromagnetic"}, "notes_on_the_results": {"notes": ["Every transition is moved up by 1.69 eV, which makes the least direct gap 2.49 eV, as in HSE06. The band gap in HSE06 is 2.38 eV, and without phonons nothing is absorbed between the two.", "The transition across r²SCAN's least direct gap is weak: its Kane energy 2|p|²/m is 0.06 eV, as a mean over polarisations (0.05 along a, 0.00 along b and 0.12 along c). That is summed over the 2 transitions within about 0.03 eV of the lowest. No transition at that point up to 3.0 eV higher has a mean Kane energy of 1 eV. But absorption is strong just above that gap, so the transition across the least direct gap doesn't describe the edge.", "The polarisations' onsets lie close together: their spread, from where one reaches 1 per μm to where all do, is 0.04 eV.", "Up to 9 eV, the mean ε₂, smoothed, has peaks of 3.8 at 2.7 eV, 4.3 at 3.5 eV and 3.1 at 7.7 eV.", "The mean index rises by 0.8604 from 656 to 486 nm, for an Abbe number of 1.6, which doesn't count, since the crystal absorbs at or near those wavelengths.", "Sunlight (AM1.5G) offers 7.7 mA/cm² above the band gap of 2.38 eV, of which a film 500 nm thick on a mirror, with no reflection at its front, absorbs 6.3. With only the radiative loss of a perfect absorber with that gap, a film's efficiency would be 12.1%. That is as uncertain as the absorption near the edge.", "The shift exceeds the gap that it corrects, so the strength of the absorption near the edge is uncertain. Where that absorption is strong, the index is uncertain too, even at long wavelengths. In a magnet one shift for all transitions is crude, and those within an ion's own shell, which colour many such crystals, are missing.", "The order of its spins splits polarisations that the given structure makes alike, so the spread of the onsets is unsure, and the birefringence may owe something to that order.", "The remaining notes are on the crystal's structure and ground state.", "Another structure of this formula, a measured one (COD 1539599) in space group Pna2_1, lies 16 meV per atom below the crystal.", "Without a U, the gap in r²SCAN of a compound with moments on an open d shell can be several times too narrow."]}, "run_times": {"this_property": ["HSE06 single point with band energies (72 atoms, 9 k-points, bands at 3 k-points, spin-polarised): 35 min on 32 vCPUs (Intel Xeon).", "r²SCAN single point with independent-particle optics (72 atoms, 40 k-points, 292 empty bands, spin-polarised): 63 min on 32 vCPUs (AMD EPYC).", "r²SCAN single point with independent-particle optics (72 atoms, 40 k-points, 1 k-point for the optics, 171 empty bands, spin-polarised): 3.6 min on 16 vCPUs (Intel Xeon).", "Together these used 53 vCPU-hours."]}}